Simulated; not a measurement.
{"formula": "Co4InSn6", "space_group": "I-42m", "property": "Bader charges", "method": {"name": "r²SCAN, with Bader's analysis of the density", "program": "our DFT code", "known_error": "In our tests on over 100 crystals, our DFT code's and VASP's mean charges of an element differed by 0.01 e in the median, and by about 0.3 e at most, in perchlorates, where our DFT code's match a calculation with all the electrons."}, "notes": ["A Bader charge is not an oxidation state: in a salt it's usually smaller, and in an alloy it also counts how the atoms share the space.", "Our own script averages the atoms' charges, and gives any maximum of the density on a bond between two like atoms of a non-metal or metalloid to those atoms.", "Electrons between the atoms, as in an electride, count as an atom's unless the density has a maximum there.", "The values leave out spin–orbit coupling.", "The remaining notes are on the crystal's structure and ground state.", "r²SCAN puts the magnetic metals Cr, Fe and Co too low in energy beside many of their compounds, so one that has been made can seem unstable, most of all where that element is among its competing phases. r²SCAN puts grey tin, the reference for Sn, about 0.1 eV per atom too far below white tin, the metal (against the real difference in Mehl et al., arXiv:2010.07168). So a metal's formation energy can be about 0.1 eV too high for each Sn atom, as our fit to measured intermetallics also finds, with a wide scatter. That changes its energy above the hull only where elemental Sn is a competing phase."], "values": {"mean_charges_e": {"Co": -0.44, "In": 0.33, "Sn": 0.24}, "mean_basin_volumes_Å3": {"Co": 13.9, "In": 21.4, "Sn": 21.5}}, "structure": {"cell": {"a": 6.613, "c": 9.418}, "sites": [["Co", "8i", 0.1726, 0.1726, 0.4254], ["In", "2a", 0, 0, 0], ["Sn", "4c", 0, 0.5, 0], ["Sn", "8i", 0.1664, 0.1664, 0.7126]], "relaxed_in": "r²SCAN", "starting_structure": "a calculated one from the Alexandria database"}, "ground_state": {"method": "r²SCAN", "program": "our DFT code", "energy_above_hull_meV_per_atom": 95, "magnetic_order": "none"}, "run_times": {"this_property": ["Our DFT code, r²SCAN single point with Bader charges (11 atoms, 432 k-points): 53 s on 4 vCPUs (AMD EPYC)."]}}